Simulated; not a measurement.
{"property": "binding of a point defect to a dislocation", "host": "SiC", "host_structure": "4H", "dislocation": "basal 90° Shockley partial", "burgers_vector": "1/3⟨1-100⟩, 1.78 Å long", "line": "⟨11-20⟩", "glide_plane": "(0001)", "core": "Si core", "form": "glide set, with the double-period reconstruction", "defect": "Ge in place of Si", "series": ["Substitutes for Si, and its vacancy, at the basal 90° Shockley partial (Si core; double period) in 4H-SiC, by defect", "Ge in place of Si at the dislocations of 4H-SiC, by dislocation"], "definition": "The defect's energy in the perfect crystal less that at its best place found at the core, each over the same cell without it, so that a positive value means attraction. The defect is defined by the atoms added and removed, and may take any shape. The main value has the Fermi level at the middle of each method's own gap, and on each side the charge that HSE06 makes stable there, among those found. The cores' own bands keep their filling.", "cell": "A periodic cell of 896 atoms, 12.3 Å long along the line, has two straight dislocations of opposite sign, joined by a ribbon of single Shockley stacking fault. Each lies 19 Å from the nearest other, and the cell was strained to cancel its mean stress, except along the line. The two cores are chemically unlike. One dislocation takes the defect.", "method": "Plane-wave PAW DFT in our DFT code, at 0 K, with no vibrations or spin–orbit coupling. Every run has a cutoff of 330 eV (the middle of its fade, and below the program's default for many elements) and Gaussian smearing of 0.01 eV. r²SCAN relaxed the structures, at its own lattice. The values in HSE06 and a dielectric-dependent r²SCAN hybrid (15.1% exact exchange, which is 1/ε∞ in r²SCAN) are single points on those. Each supercell's energy follows our DFT code's search for lower electronic states, magnetic ones included. The reference is a perfect supercell of 896 atoms with the same length along the line. Forces are under 0.02 eV/Å, at the k-point (¼, ¼, ¼). Charged cells have Kumagai and Oba's correction, with r²SCAN's static permittivity (a mean of 10.0), and the two cells are aligned by the potential at the atoms farthest from the cores. A charge counts only where our own test finds its carriers bound to the defect, and not spread through the cell or along a core. A carrier that only a hybrid's own relaxation would trap is missed.", "search": "At the core the learned potential PET-MAD made 64 relaxations, from unlike sites and from random leaps. At each charge of the main search another learned potential relaxed 42 starts. DFT relaxed 17 structures: the lowest of those and some sites picked for their strain or bonding, and at other charges its own lowest and some with a bond opened. The perfect crystal was searched likewise, with 6 in DFT.", "known_errors": "This kind of calculation missed its small check against measurements. In Si, r²SCAN binds neutral O 44% and neutral B 90% more strongly than measured, and neutral Au 53% more weakly, though measurements average over sites. A weaker check of sites, mostly against images of nitride alloys, passed with 9 of 10: in eight cases in GaN, AlN and diamond (four from one experiment) r²SCAN puts the solute on the observed side of the core, as its size alone would, and in GaN it picks the dislocation that gathers more Al, but not the one that gathers more Mg. Binding energies in other hosts, and the charge levels, are unchecked. In 15 repeats, a cell with 1.8 times the atoms changed r²SCAN's binding by 0.025 eV (3%) on average, and by up to 0.08 eV (20%) for a charged dopant in GaAs. In 5, a longer line changed it by 0.016 eV (1%) on average. In 29 random cases, two searches from different seeds, one twice as wide and neither with exchanges of atoms, gave main values within 0.05 eV in 25. For a vacancy and an interstitial in SiC they differed by 0.6 and 0.7 eV (19 and 66%). In 6 cases the energy at some charge differed by over 0.1 eV, so the other charges and the levels are less sure. On 67 bindings in 14 semiconductors, r²SCAN in VASP differed by 0.024 eV (2%) on average, and at most by 0.18 eV (43%), for Cu in InP. That leaves out five in which VASP ended in another spin state, and those in which it gave no value. In 58 tests of r²SCAN, PBEsol and RPBE on small cells, these settings gave forces within 0.5% of those at 600 eV with the default cores.", "charge": {"at_the_core": 0, "in_the_perfect_crystal": 0}, "binding_energy_eV": {"r²SCAN": 0.28, "HSE06": 0.26, "dielectric-dependent r²SCAN hybrid": 0.27}, "agreement": "All find attraction. They span 0.02 eV, or 7% of their mean size.", "by_charge": {"+2": {"r²SCAN at the core": "3 C + 1 Si at 1.93–2.40 Å, 0.0 μB, but not stable while the clean core is neutral, so the core itself may hold these carriers", "r²SCAN in the perfect crystal": "leaves holes in a band"}, "+1": {"r²SCAN at the core": "3 C + 1 Si at 1.92–2.39 Å, 1.0 μB, but not stable while the clean core is neutral, so the core itself may hold these carriers", "r²SCAN in the perfect crystal": "not calculated"}, "0": {"r²SCAN at the core": "3 C + 1 Si at 1.94–2.35 Å, 0.0 μB", "r²SCAN in the perfect crystal": "4 C at 1.95–1.96 Å, 0.0 μB", "binding_eV": {"r²SCAN": 0.28, "HSE06": 0.26}}, "−2": {"r²SCAN at the core": "leaves electrons in a band", "r²SCAN in the perfect crystal": "leaves electrons in a band"}}, "charge_levels": {"about": "Transitions between the charges that count, in eV above the perfect crystal's valence edge, so with no shallow, hydrogen-like ones. HSE06 has only the charges that r²SCAN makes stable in or near its gap, at the core or in the crystal. The core's are given only within the window in which the clean core stays neutral, as judged by the clean array's bands and by opening a bond to trap two carriers.", "r²SCAN": {"crystal's_gap": 2.61, "in_the_perfect_crystal": "none found", "window": [0.48, 2.4], "at_the_core": "none found", "binding_eV_with_the_Fermi_level_at_the_window's_ends": [0.28, 0.28]}, "HSE06": {"crystal's_gap": 3.14, "in_the_perfect_crystal": "none found", "window": [0.6, 2.91], "at_the_core": "none found", "binding_eV_with_the_Fermi_level_at_the_window's_ends": [0.27, 0.26]}}, "by_place": {"about": "r²SCAN's binding at each unlike place that it relaxed, with the charge 0 there and in the perfect crystal. The crystal has hexagonal and cubic sites, and the reference is the lower, so a place of the other sort includes their difference.", "columns": ["x from the core's middle (Å)", "y", "the clean site's volume (% over the crystal's)", "nearest atoms", "binding (eV)"], "rows": [[-2.4, 0.6, 14.5, "3 C + 1 Si at 1.94–2.35 Å", 0.28], [2.4, 0.6, 12.3, "3 C + 1 Si at 1.94–2.35 Å", 0.27], [-0.3, 0.6, 11.0, "3 C + 1 Si at 1.93–2.35 Å", 0.26], [0.4, 0.6, 11.1, "3 C + 1 Si at 1.93–2.35 Å", 0.26], [0.2, -2.0, 8.1, "4 C at 1.99–2.03 Å", 0.25], [5.4, 10.5, 0.2, "4 C at 1.95 Å", -0.04, "between the dislocations"], [1.8, 3.1, -5.3, "4 C at 1.92–1.94 Å", -0.23]]}, "structures_in_r²SCAN": {"about": "Of the main states. Atoms are given in Å from the guest, with z along the line, and at the core y normal to (0001). The crystal's nearest neighbours are 1.89 Å apart. A Löwdin charge depends on its basis, and suits only a comparison of the two places.", "clean_core": {"period_ang": 6.16, "in_6.16_ang_of_line": {"rings_of_3_4_5_or_7_atoms": {"5": 4, "7": 8}, "atoms_without_their_four_usual_neighbours": {"Si bonded to 3 C and 1 Si": 4}}, "shortest_and_longest_bonds_ang": {"Si–C": [1.83, 2.04], "Si–Si": [2.33, 2.33]}, "least_and_greatest_bond_angle_deg": [94, 134]}, "at_the_core": {"ang_from_the_core's_middle": 2.4, "side": "the extra half-plane's (compressed)", "clean_site's_Voronoi_volume_percent_over_the_crystal's": 14.5, "clean_site's_neighbours": {"C": 3, "Si": 1}, "electron's_potential_energy_at_the_clean_site_over_the_far_atoms'_eV": 0.41, "nearest_atoms": "3 C + 1 Si at 1.94–2.35 Å", "ang_off_its_site": 0.06, "host_atoms_that_moved_over_0.3_bonds": 0, "Lowdin_charge_e": 0.57, "moment_added_to_the_cell_muB": 0.0, "atoms": ["Ge 0.00 0.00 0.00", "C -0.91 -0.80 -1.52", "C -0.21 1.93 0.14", "C -0.76 -0.78 1.64", "Si 2.09 0.03 -1.07", "Si 1.54 2.50 0.19", "Si -0.01 -0.13 -2.98", "Si -1.06 2.43 -1.42", "Si -2.64 -0.16 -1.45", "Si -0.49 -2.64 -1.42", "Si -2.58 -0.16 1.64", "Si -1.06 2.43 1.69", "Si -0.45 -2.64 1.64", "C 3.04 -0.75 0.31", "Si -0.01 -0.13 3.20", "C 2.39 1.85 -1.35", "C 1.77 -0.74 -2.78"]}, "in_the_perfect_crystal": {"nearest_atoms": "4 C at 1.95–1.96 Å", "ang_off_its_site": 0.0, "host_atoms_that_moved_over_0.3_bonds": 0, "Lowdin_charge_e": 0.89, "moment_added_to_the_cell_muB": 0.0, "relaxation_volume_from_the_cell's_pressure_ang3": 3.0, "atoms": ["Ge 0.00 0.00 0.00", "C -0.92 -0.66 -1.59", "C -0.92 -0.66 1.59", "C 1.84 -0.66 0.00", "C 0.00 1.96 0.00", "Si 0.00 0.00 3.09", "Si 0.00 0.00 -3.09", "Si -2.68 0.00 -1.55", "Si 2.68 0.00 1.54", "Si 2.68 0.00 -1.54", "Si -2.68 0.00 1.55", "Si -0.89 2.53 1.55", "Si -0.89 2.53 -1.55", "Si 1.78 2.53 0.00", "Si -0.89 -2.53 1.55", "Si -0.89 -2.53 -1.55", "Si 1.79 -2.53 0.00"]}}, "run_times": ["r²SCAN relaxation of the host alone in the dipole's cell, with a search for lower electronic states, in our DFT code (896 atoms): 516 s on 32 vCPUs (AMD EPYC).", "a search of a defect's sites and shapes, with the learned potential PET-MAD, 2 runs (896 atoms): 244 to 273 s each on 16 vCPUs (AMD EPYC).", "r²SCAN relaxation of the defect in the dipole's cell, with a search for lower electronic states, in our DFT code, 17 runs (896 atoms): 32 to 116 s each on one H100.", "relaxations with a learned potential, and not DFT, 7 runs (896 atoms): 5 to 20 s each on one shared H100.", "HSE06 single point of the defect in the dipole's cell, with a search for lower electronic states, in our DFT code, 4 runs (896 atoms): 60 to 92 s each on one H100.", "HSE06 single point of the host alone in the dipole's cell, with a search for lower electronic states, in our DFT code (896 atoms): 58 s on one H200.", "r²SCAN relaxation of carriers that the clean core traps, in the dipole's cell, with a search for lower electronic states, in our DFT code, 2 runs (896 atoms): 600 to 648 s each on 32 vCPUs (AMD EPYC).", "HSE06 single point of carriers that the clean core traps, in the dipole's cell, with a search for lower electronic states, in our DFT code (896 atoms): 62 s on one H200.", "dielectric-dependent r²SCAN hybrid single point of the defect in the dipole's cell, with a search for lower electronic states, in our DFT code (896 atoms): 87 s on one H100.", "dielectric-dependent r²SCAN hybrid single point of the host alone in the dipole's cell, with a search for lower electronic states, in our DFT code (896 atoms): 86 s on one H100.", "r²SCAN relaxation of the host alone in the perfect supercell, with a search for lower electronic states, in our DFT code (896 atoms): 455 s on 32 vCPUs (AMD EPYC).", "r²SCAN relaxation of the defect in the perfect supercell, with a search for lower electronic states, in our DFT code, 6 runs (896 atoms): 31 to 39 s each on one H100.", "HSE06 single point of the defect in the perfect supercell, with a search for lower electronic states, in our DFT code (896 atoms): 63 s on one H100.", "HSE06 single point of the host alone in the perfect supercell, with a search for lower electronic states, in our DFT code (896 atoms): 61 s on one H200.", "dielectric-dependent r²SCAN hybrid single point of the defect in the perfect supercell, with a search for lower electronic states, in our DFT code (896 atoms): 87 s on one H100.", "dielectric-dependent r²SCAN hybrid single point of the host alone in the perfect supercell, with a search for lower electronic states, in our DFT code (896 atoms): 88 s on one H100."]}